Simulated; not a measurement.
{"formula": "LaBr3", "space_group": "P6_3/m", "property": "Seebeck coefficient against doping and temperature", "of": {"carriers": "electrons"}, "method": {"name": "Boltzmann equation at a constant relaxation time, on HSE06's bands with spin–orbit coupling", "program": "Our DFT code and BoltzTraP2 26.3.1", "known_error": "In our only tests with gaps over 1 eV in r²SCAN, on three oxides and TiCoSb, whose gaps reach 2.2 eV, it fell short of all 14 measured coefficients, typically by a third. Our tests had bands that were fitted to HSE06's levels at fewer k-points."}, "notes": ["Each mass is that of one parabolic band with as many electrons and the same conductivity or Seebeck coefficient.", "The values without an axis are for grains of all orientations side by side.", "While one sign of carrier conducts, the coefficient depends on how the relaxation time changes with energy, and not on its length. The second set of values has scattering in proportion to the density of states, which in doped crystals missed measurements by more, nearly always falling short, and sometimes had the wrong sign.", "Doping only moves the Fermi level in the static crystal's bands, which is crude at 10²¹ per cm³. Phonon drag and polarons are left out, and whether the crystal can be so doped or so heated isn't calculated.", "The remaining notes are on the crystal's structure and ground state.", "Only estimates put some other structures of this formula higher, so one may still be lower. They rest partly on a stored DFT result in VASP's r²SCAN+rVV10, shifted by a fit to the scale of our DFT code's r²SCAN+rVV10, and partly on a structure that a learned potential relaxed, and DFT didn't.", "The gap of a halide in r²SCAN+rVV10 is typically 25 to 35% too narrow, by our tests."], "caution": "Some of these results are doubtful; see the notes after them.", "structure": {"cell": {"a": 7.964, "c": 4.509}, "sites": [["La", "2c", "1/3", "2/3", 0.25], ["Br", "6h", 0.3841, 0.086, 0.25]], "relaxed_in": "r²SCAN+rVV10", "starting_structure": "a measured one from the Crystallography Open Database"}, "values": {"net_doping_per_cm3": [1e+18, 1e+19, 1e+20, 1e+21], "seebeck_coefficient_microvolt_per_K": {"300 K": [-509, -313, -136, -43], "600 K": [-609, -412, -223, -95], "900 K": [-687, -490, -298, -147]}, "seebeck_coefficient_with_scattering_by_density_of_states_microvolt_per_K": {"300 K": [-455, -260, -89, 28], "600 K": [-541, -344, -153, 1], "900 K": [-600, -402, -208, -39]}, "seebeck_coefficient_by_axis_microvolt_per_K": {"a": {"300 K": [-507, -311, -133, -16], "600 K": [-594, -396, -205, null], "900 K": [-652, -454, -260, -92]}, "c": {"300 K": [-513, -317, -143, -75], "600 K": [-639, -442, -257, -140], "900 K": [-737, -540, -348, -194]}}, "conductivity_over_relaxation_time_1e18_per_ohm_m_s": {"300 K": [0.023, 0.23, 2.1, 12], "600 K": [0.018, 0.18, 1.7, 11], "900 K": [0.013, 0.13, 1.3, 9.4]}, "conductivity_over_relaxation_time_by_axis_1e18_per_ohm_m_s": {"a": {"300 K": [0.024, 0.24, 2.2, 9.6], "600 K": [0.018, 0.18, 1.6, 8.2], "900 K": [0.012, 0.12, 1.1, 6.5]}, "c": {"300 K": [0.021, 0.21, 2.0, 16], "600 K": [0.019, 0.18, 1.8, 16], "900 K": [0.017, 0.17, 1.6, 15]}}, "fermi_level_above_the_conduction_band_bottom_eV": {"300 K": [-0.09, -0.03, 0.05, 0.23], "600 K": [-0.24, -0.12, 0.01, 0.2], "900 K": [-0.43, -0.25, -0.07, 0.16]}, "conductivity_mass_in_electron_masses": {"300 K": [1.2, 1.2, 1.3, 2.4], "600 K": [1.6, 1.6, 1.7, 2.6], "900 K": [2.1, 2.1, 2.2, 3.0]}, "seebeck_mass_in_electron_masses": {"300 K": [1.1, 1.1, 1.1, 1.4], "600 K": [1.2, 1.2, 1.3, 1.7], "900 K": [1.5, 1.5, 1.5, 2.0]}, "highest_power_factor_over_relaxation_time_1e10_W_per_m_K2_s": {"300 K": 3.9, "600 K": null, "900 K": 20}, "doping_at_that_power_factor_per_cm3": {"300 K": 9e+19, "600 K": null, "900 K": 1e+21}, "seebeck_coefficient_at_that_power_factor_microvolt_per_K": {"300 K": -144, "600 K": null, "900 K": -147}, "gap_of_these_bands_eV": 4.44}, "ground_state": {"method": "r²SCAN+rVV10", "program": "our DFT code", "energy_above_hull_meV_per_atom": 0, "magnetic_order": "none"}, "notes_on_the_results": {"notes": ["HSE06's levels were calculated at every k-point. A rough fit to them, from r²SCAN's bands, served only to choose the first of those k-points.", "The bands have a gap of 4.44 eV, against a gap of 3.39 eV in r²SCAN with spin–orbit coupling. HSE06 places f bands only roughly, so these results would be unreliable if the narrow f bands of La lay near a band edge, which this calculation doesn't tell.", "Within 0.3 eV of their bottom, the conduction bands have minima at Γ (one valley).", "The sums count the calculated bands' states within 1.2 eV of the band edges, with BoltzTraP2's limit on the Fermi function's argument (fd._FD_XMAX) set to 60. For the second set, our script finds the mean squared velocity at each energy in bins of 0.005 meV, on up to eight randomly shifted k-meshes. Some of the higher conduction bands in that range were left out, which can make the values at 900 K slightly off.", "BoltzTraP2 interpolated the bands from 61 k-points that symmetry leaves distinct, and misses further points near the edges by about 4 meV. As a check, the sums were repeated with those further points in the interpolation, with other random shifts. That changes the given tables of Seebeck coefficients and conductivities by 10% or less, with a coefficient's size taken as at least 86 μV/K and at most 500. Any that it changes by over 10%, or doesn't give, is null, as is an axis's coefficient wherever its conductivity is. So is any mass or power factor that rests on one, or itself changes by over 10%, or whose best doping isn't settled.", "The highest power factor is sought among the dopings of 10¹⁷ to 10²¹ per cm³ that give the coefficient the carriers' own sign, and leave the Fermi level within 0.5 eV of the gap. At 900 K it is still rising at one of those limits."]}, "run_times": {"this_property": ["Our DFT code, r²SCAN single point, 2 runs (8 atoms): 11 s (200 k-points) and 13 s (45 k-points) on 4 vCPUs (Intel Xeon).", "Our DFT code, r²SCAN single point with band energies, 2 runs (8 atoms, 45 k-points): 6 s (bands at 9 k-points) and 22 s (bands at 57 k-points) on 4 vCPUs (Intel Xeon).", "Our DFT code, r²SCAN+SOC single point with band energies, 3 runs (8 atoms, 45 k-points): from 7 s (bands at 25 k-points) to 15 s (bands at 60 k-points) on 16 vCPUs (AMD EPYC), summing to 29 s.", "Our DFT code, r²SCAN+SOC single point with band energies, 2 runs (8 atoms, 45 k-points): 10 s (bands at 4 k-points) and 15 s (bands at 9 k-points) on 4 vCPUs (AMD EPYC).", "Gaussian-process model of a hybrid's correction to the bands, 4 runs: 1 to 2 s each on 4 vCPUs (Intel Xeon), summing to 5 s.", "Our DFT code, HSE06+SOC single point with band energies, 3 runs (8 atoms, 36 k-points, light settings): from 88 s (bands at 14 k-points) to 98 s (bands at 18 k-points) on 16 vCPUs (AMD EPYC), summing to 4.6 min.", "Our DFT code, HSE06+SOC single point with band energies, 2 runs (8 atoms, 36 k-points, light settings): 2.2 min (bands at 4 k-points) and 6.8 min (bands at 81 k-points) on 16 vCPUs (Intel Xeon).", "BoltzTraP2, band interpolation and Boltzmann transport, 2 runs (8 atoms, 14 bands): 16 s (61 irreducible k-points) and 18 s (85 irreducible k-points) on 4 vCPUs (AMD EPYC).", "BoltzTraP2, band interpolation and search for valleys (8 atoms, 14 bands, 61 irreducible k-points): 2 s on 4 vCPUs (AMD EPYC).", "Together these used 3.9 vCPU-hours."]}}